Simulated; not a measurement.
{"formula": "Ti2MnAg", "space_group": "P4/mmm", "property": "electric field gradients and quadrupole couplings", "method": {"name": "r²SCAN", "program": "dft", "known_error": "In our tests on 74 crystals, 83 quadrupole couplings of various elements lay typically 10% from the measured ones, and within 25% four times in five, though small ones can be far off."}, "notes": ["The gradients are for atoms at rest. Vzz is the tensor's principal value of largest size. A coupling is the size of eQVzz/h, for the isotope's tabulated quadrupole moment Q (Stone, IAEA, INDC(NDS)-0833, 2021)."], "caution": "Some of these results are doubtful; see the notes after them.", "structure": {"cell": {"a": 2.954, "c": 6.943}, "sites": [["Ti", "2g", 0, 0, 0.2052], ["Mn", "1c", 0.5, 0.5, 0], ["Ag", "1d", 0.5, 0.5, 0.5]], "relaxed_in": "r²SCAN", "starting_structure": "a calculated one from the Alexandria database"}, "values": {"sites": {"Ti": {"Vzz_1e21_V_per_m2": 1.04, "asymmetry": 0.0, "isotope": "49Ti", "quadrupole_coupling_size_MHz": 6.19, "highest_NQR_line_MHz": 1.33}, "Mn": {"Vzz_1e21_V_per_m2": 2.76, "asymmetry": 0.0, "Vzz_axis": "along c", "isotope": "55Mn", "quadrupole_coupling_size_MHz": 22.0, "highest_NQR_line_MHz": 6.6}, "Ag": {"Vzz_1e21_V_per_m2": -4.67, "asymmetry": 0.0}}}, "ground_state": {"method": "r²SCAN", "program": "dft", "energy_above_hull_meV_per_atom": 33, "magnetic_order": "none"}, "notes_on_the_results": {"notes": ["By Löwdin's projections, Mn's d orbitals hold 6.06 electrons, and dxy + dx²−y² − (dxz + dyz)/2 − dz² is −0.06, with z along the axis of Vzz. These counts move charge from anions to cations, so they compare only between sites with like neighbours, and to about 0.03 electron. A positive imbalance makes Vzz more positive, but uneven p orbitals, which aren't counted, often outweigh it.", "At Ti and Ag, a coarser mesh of k-points may change the gradient by up to a quarter, or by 0.04 × 10²¹ V/m² where it is small."]}, "run_times": {"this_property": ["r²SCAN single point with electric field gradients (4 atoms, 15,884 k-points): 17 s on 16 vCPUs (AMD EPYC).", "r²SCAN single point with electric field gradients (4 atoms, 6,272 k-points): 26 s on 4 vCPUs (AMD EPYC).", "r²SCAN single point (4 atoms, 3,388 k-points): 19 s on 4 vCPUs (AMD EPYC).", "Together these used 7.5 vCPU-minutes."]}}